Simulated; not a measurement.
{"formula": "Pd5Pt3", "space_group": "I-4m2", "property": "magnetic ground state among collinear orders", "method": {"name": "r²SCAN", "program": "dft", "known_error": "On metals with no moment on V to Ni or in an f shell in our tests, it told rightly whether a magnet has a net moment or is an antiferromagnet in 4 of 7, gave moments to 7 of 18 that have no magnetic order, and made weak magnets' moments several times too large. Its competing phases and elements may have used any of our builds. Put on one zero, their energies agreed within 0.13 meV per atom in nine of ten, but about one magnetic run in fifty ended in another state."}, "notes": ["The moments are spins alone, and a site's is that within a sphere whose radius is about 0.4 of its atom's shortest bond.", "A label such as Pd1 counts that element's sites, in the structure's order.", "The values with spin–orbit coupling rest on a further run, with no atom moved and the spins started along c. All the others leave it out.", "The magnetic orders were compared without spin–orbit coupling, which is strong on Pt, and can change which is lowest."], "caution": "Some of these results are doubtful; see the notes after them.", "structure": {"cell": {"a": 3.925, "c": 15.618}, "sites": [["Pd", "2a", 0, 0, 0], ["Pd", "4e", 0, 0, 0.2508], ["Pd", "4f", 0, 0.5, 0.1244], ["Pt", "2b", 0, 0, 0.5], ["Pt", "4f", 0, 0.5, 0.6255]], "relaxed_in": "r²SCAN", "starting_structure": "a calculated one from the Alexandria database"}, "values": {"magnetic_order": "ferromagnetic", "kind_of_order_is_decided_in_this_method": false, "net_moment_μB_per_formula_unit": 2.43, "magnetisation_T": 0.24, "site_moments_μB": {"Pd1": 0.29, "Pd2": 0.31, "Pd3": 0.29, "Pt1": 0.34, "Pt2": 0.35}, "spin_polarisation_at_fermi_level_percent": -26, "with_spin_orbit": {"sizes_of_spin_moments_μB": {"Pd": 0.18, "Pt": 0.18}, "net_spin_moment_μB_per_formula_unit": 1.37}, "without_it_on_the_same_k_points": {"sizes_of_spin_moments_μB": {"Pd": 0.33, "Pt": 0.38}, "net_spin_moment_μB_per_formula_unit": 2.69}, "list_of_orders": [{"order": "parallel spins", "energy_meV_per_magnetic_atom": 0}, {"order": "no moments", "energy_meV_per_magnetic_atom": 2.1}]}, "ground_state": {"method": "r²SCAN", "program": "dft", "energy_above_hull_meV_per_atom": 10}, "notes_on_the_results": {"notes": ["By their coarse meshes of k-points, the list's energies can be several meV off.", "The polarisation is averaged over about 0.1 eV, and is negative since it favours the minority spin.", "The crystal lies 10 meV per atom above another structure of this formula, one from Alexandria in space group R-3m.", "The magnetic order is undecided, since the lowest states are too close to rank with confidence. One of them has no moments, and the values are for another. DFT often gives a metal weak moments that the real one lacks, so this one's may not be real.", "This is the lowest state found from ten collinear starts. The list's distances and energies, per Pd or Pt atom, are from rougher runs with fewer k-points, on the structure relaxed from parallel spins. With the two compared states relaxed and with the full k-points, the best other state lies 3.2 meV per Pd or Pt atom higher."]}}